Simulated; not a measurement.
{"formula": "K2AgSb", "space_group": "Cmcm", "property": "point defect", "of": {"defect": "Sr on K's site"}, "method": {"name": "r²SCAN+rVV10 supercell at one k-point, searched from several starting structures in PBEsol, corrected for its size, and set against HSE06's band edges", "program": "VASP 6.6.1, with our DFT code for the band edges and the permittivity, and pydefect 0.10.1 for the correction"}, "notes": ["Charges from +1 to −1 were calculated, in a supercell of 48 atoms whose images lie 10.4 Å apart. There, at one mean-value k-point, away from Γ, VASP relaxed ten defect structures with PBEsol, and then, with r²SCAN+rVV10, the best at each charge that the defect held. A relaxation stops, often at its first step in the second functional, once it is predicted to gain under 4 meV more in the first or 8 meV in the second, and that gain is counted. One that runs out of steps may have up to 50 meV left. The size correction (after Kumagai and Oba) uses a static permittivity of 7.6 to 12.8 by axis.", "Only the nearest neighbours are listed, so longer bonds may be left out.", "The remaining notes are on the crystal's structure and ground state.", "The gap in r²SCAN+rVV10 is typically 20 to 30% too narrow, by our tests."], "caution": "Some of these results are doubtful; see the notes after them.", "values": {"host_band_gap_eV": 1.7, "stable_charges": [1, 0], "transition_levels": [{"charges": "+1/0", "above_valence_band_eV": 1.64, "below_conduction_band_eV": 0.05, "kind": "shallow donor"}], "formation_energy_with_fermi_level_at_valence_band_top_eV": {"+1": -0.5, "0": 1.14}, "formation_energy_with_fermi_level_in_mid_gap_eV": 0.34, "growth_for_these_energies": {"favours_the_defect": "most", "chemical_potentials_from_elements_at_0_K_eV": {"Sr": -1.32, "K": -0.28}, "in_equilibrium_with": ["elemental Ag", "solid KSrSb from our own calculations"]}}, "structure": {"cell": {"a": 10.384, "b": 8.283, "c": 6.199}, "sites": [["K", "8g", 0.1719, 0.3526, 0.25], ["Ag", "4a", 0, 0, 0], ["Sb", "4c", 0, 0.7338, 0.25]], "relaxed_in": "r²SCAN+rVV10", "starting_structure": "a measured one from the Crystallography Open Database"}, "ground_state": {"method": "r²SCAN+rVV10", "program": "our DFT code", "energy_above_hull_meV_per_atom": 0, "magnetic_order": "none"}, "notes_on_the_results": {"notes": ["Aligned by the mean electrostatic potential, HSE06's valence-band top lies 0.21 eV below r²SCAN+rVV10's, and its conduction-band bottom 0.11 eV above r²SCAN+rVV10's, whose gap is 1.38 eV with the supercell's settings. These values leave out spin–orbit coupling, which narrows the ground state's gap by 0.03 eV. Unless it is said below, a deep level stays put while those edges move, so its depth changes by that edge's shift.", "The level (+1/0) is shallow: no deeper state of its electron was found by a search that began in PBEsol, and a hydrogen-like model with a calculated band mass of 0.4 free-electron masses binds it by roughly 0.053 eV.", "At a charge of +1, it has 4 Sb at 3.39 to 3.45 Å, 4 Ag at 3.60 to 3.97 Å and 5 K at 3.76 to 4.06 Å, where K had 4 Sb at 3.55 to 3.65 Å, 5 K at 3.57 to 3.95 Å and 4 Ag at 3.76 to 3.94 Å.", "At a charge of −1 the extra electrons spread widely from each of the search's usual starting structures that settled in PBEsol, whose conduction band lies too low. So four distorted starting structures were relaxed again at a k-point where that band lies 0.40 eV higher. None gave a settled structure with those electrons localised in the gap. A DX centre isn't ruled out.", "With the Fermi level less than 0.50 eV above the valence-band top its energy is below zero, so it would form until it had pushed the Fermi level back.", "The remaining notes are on the crystal's structure and ground state.", "The crystal's relaxation began in space group C222_1 with 8 atoms in the primitive cell, and ended within 0.03 Å of the higher symmetry of space group Cmcm."], "on_the_method": {"known_error": "Twenty donors' levels were 0.15 eV from measured ones on average, but the seven deeper than 0.1 eV were 0.4 off and the worst 1.4; formation energies were 0.5 eV off for Schottky and Frenkel pairs, nearly all in halides, and a like calculation of neutral oxygen vacancies was 0.8 eV off."}}, "run_times": {"this_property": ["Our DFT code, r²SCAN single point, 2 runs (8 atoms): 9 s (36 k-points) and 12 s (144 k-points) on 4 vCPUs (AMD EPYC).", "Our DFT code, r²SCAN single point with band energies, 2 runs (8 atoms, 36 k-points): 9 s (bands at 32 k-points) and 15 s (bands at 67 k-points) on 4 vCPUs (AMD EPYC).", "Our DFT code, HSE06 single point with band energies (8 atoms, 64 k-points, bands at 2 k-points): 79 s on 16 vCPUs (AMD EPYC).", "Our DFT code, r²SCAN single point with band energies (8 atoms, 105 k-points, bands at 4 k-points): 13 s on 4 vCPUs (AMD EPYC).", "Our DFT code, r²SCAN DFPT Γ-point phonons, permittivity and Born charges with their ground state (8 atoms, 72 k-points, 252-point k-mesh for the density and further k-points of its own for the field's response): 79 s on 16 vCPUs (AMD EPYC).", "pydefect, finite-size charge corrections, 9 runs: 2 to 4 s each on 4 vCPUs, summing to 20 s.", "Its runs, timed or not, include those on the perfect crystal, and any on an element, but not those behind its hull of competing phases."]}}